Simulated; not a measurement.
{"formula": "K3GdSb2O6", "space_group": "P-3m1", "property": "magnetocrystalline anisotropy and orbital moments", "method": {"name": "r²SCAN with spin–orbit coupling, in the projected form, by second variation, and then self-consistently", "program": "dft", "known_error": "On insulators of Gd and Eu in our tests, the results that passed our checks missed the measured anisotropy by up to 0.4 meV for each such atom. r²SCAN has no unique form for spins that can tilt. On 60 random magnets with small cells, in the DFT code but with older PAW data and coarser k-meshes, the spin–orbit part in its multicollinear form, which we trust less, differed from the projected form's by a median of 21%, and had the other sign for 6."}, "notes": ["These values belong to the calculated collinear order, which may well not be the real one, and another order would have others.", "A half-filled f shell has next to no orbital moment, so its own anisotropy is small. In our tests on gadolinium and on compounds of it and of europium, the results that passed our checks missed the measured anisotropy by up to 0.4 meV for each such atom in insulators, in r²SCAN, and by up to 1.8 in metals, in PBEsol.", "The anisotropy is for 0 K, and includes the dipolar energy. We haven't tested the orbital moments against measurements.", "The remaining notes are on the crystal's structure and ground state.", "The gap in r²SCAN is typically 20 to 30% too narrow, by our tests.", "r²SCAN can choose the wrong magnetic order, or give one to a crystal that really has none."], "caution": "Some of these results are doubtful; see the notes after them.", "structure": {"cell": {"a": 6.089, "c": 7.113}, "sites": [["K", "1a", 0, 0, 0], ["K", "2d", "1/3", "2/3", 0.3563], ["Gd", "1b", 0, 0, 0.5], ["Sb", "2d", "1/3", "2/3", 0.8266], ["O", "6i", 0.1738, 0.8262, 0.6929]], "relaxed_in": "r²SCAN", "starting_structure": "a guess, made by putting other elements into another crystal's structure, and relaxing or resizing it with learned potentials"}, "values": {"anisotropy_constant_MJ_per_m3": -0.066, "anisotropy_energy_meV_per_magnetic_atom": -0.094, "easy_plane_at_right_angles_to": "c", "direction_is_clear_of_the_known_error": false, "spin_magnetisation_T": 0.36, "orbital_moments_μB": {"spins along c": {"Gd": 0.016}, "spins along a": {"Gd": 0.016}}}, "ground_state": {"method": "r²SCAN", "program": "dft", "energy_above_hull_meV_per_atom": 0, "magnetic_order": "ferromagnetic", "kind_of_order_is_decided_in_this_method": false}, "notes_on_the_results": {"notes": ["Spin–orbit coupling is added to the collinear state by second variation, and then self-consistently. In r²SCAN the spin moments within atomic spheres are Gd 6.85 μB. Without spin–orbit coupling, and on a rough k-mesh, the gap is about 3.3 eV. With the coupling, the narrowest in the self-consistent runs is 3.12 eV.", "The spins come out lying in the plane at right angles to c. Along c they cost 0.094 meV per magnetic atom more, so K = −0.066 MJ/m³. K is less than semilocal functionals can miss by for half-filled f shells, so which direction is easier isn't settled.", "In meV per magnetic atom, the energy along a less that along c is made of −0.073 from spin–orbit coupling in second variation, +0.001 from making it self-consistent and −0.022 from the dipolar fields between the atoms (without a sample's shape). Half the change in each element's spin–orbit energy is K +0.000, Gd −0.025, Sb −0.037, O −0.003. That splits what two elements cause together equally between them, and would add up to the first part if second order were exact.", "Orbital moments are means over a site's atoms, projected on orthogonalised (Löwdin) atomic orbitals, in second variation, and positive where parallel to the atom's spin.", "The anisotropy field 2|K|/M would be 0.46 T, but no field, magnetic hardness or energy product is given as a value, since K's sign isn't settled.", "The dipolar part is summed over the spin density of the run without spin–orbit coupling. It leaves out each atom's field on itself, taking an atom to be all the points that lie nearest to it. With touching spheres as the atoms, it would be −0.023 meV per magnetic atom, in place of −0.022.", "In its projected form, r²SCAN sees the spin density only along the direction that is being tested, so a tilt of the spins away from that direction has no exchange field.", "The finest k-mesh has 512 points, with a smearing of 0.05 eV. The directions are compared by their free energies at that smearing. The PAW data and the cutoff, of 594 eV, are the defaults of the DFT code.", "The remaining notes are on the crystal's structure and ground state.", "The magnetic order is undecided, since the lowest states are too close to rank with confidence.", "The gap depends on the order: in r²SCAN and on the same k-points, another state, with opposed spins and no net moment, has a gap that is 0.10 eV wider."]}, "run_times": {"this_property": ["r²SCAN single point (12 atoms, 4×4×4 k-mesh, spin-polarised): 7 s on 8 vCPUs (Intel Xeon).", "NumPy and SciPy, dipolar sum over the spin density: 6 s on 8 vCPUs (Intel Xeon).", "r²SCAN single point with force-theorem magnetic anisotropy, continued from the converged state (12 atoms, 4×4×4 k-mesh, 8×8×8 k-mesh for the non-self-consistent bands, spin-polarised): 53 s on 8 vCPUs (Intel Xeon).", "r²SCAN+SOC single point, 2 runs (12 atoms, 8×8×8 k-mesh, non-collinear): 81 s to 3.0 min each on 8 vCPUs (Intel Xeon).", "Together these used 43 vCPU-minutes."]}}